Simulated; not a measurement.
{"formula": "PbHgNpCl6", "space_group": "P-31c", "property": "relaxed structure and formation energy", "method": {"name": "r²SCAN+rVV10", "program": "dft", "known_error": "On compounds of Pa to Cm in our tests, with or without rVV10, it missed over 50 measured formation enthalpies by 0.07 to 0.08 eV per atom and 147 volumes by 2.2% on average."}, "notes": ["The values with spin–orbit coupling rest on a further run, with no atom moved and the spins started along c. All the others leave it out. With Pa to Cm we haven't tested the coupling's effect on the formation energy against measurement, and it can differ much between functionals and between programs.", "The hull is built from a list of measured and predicted phases of these elements, in the same method. Most of those were relaxed by a learned potential and then loosely by DFT, which in a few left the potential's cell as it was.", "In our tests the cohesive energies of Th to Cm missed by up to 1 eV per atom.", "Without spin–orbit coupling, which lowers free atoms of Tl, Pb, Bi and Po, the cohesive energy is too high.", "Our list of phases has no other structure of this formula, so none was compared.", "A partly filled 5f shell has several states in r²SCAN, and a calculation can end in one that is up to 0.1 eV per atom above the lowest, with another gap and another ranking of the magnetic orders.", "The moments on neptunium are the spins alone, without the orbital moment, which opposes the spin and is usually as large or larger. The real moments on neptunium, and their order, may be quite different, or they may vanish.", "Neptunium has no stable isotope, so this crystal is radioactive.", "r²SCAN+rVV10 can choose the wrong magnetic order, or give one to a crystal that really has none."], "caution": "Some of these results are doubtful; see the notes after them.", "structure": {"cell": {"a": 7.386, "c": 13.378}, "sites": [["Pb", "2c", "1/3", "2/3", 0.25], ["Hg", "2b", 0, 0, 0], ["Np", "2d", "2/3", "1/3", 0.25], ["Cl", "12i", 0.0274, 0.3972, 0.6365]], "relaxed_in": "r²SCAN+rVV10", "before_relaxation": {"source": "a calculated one from the Alexandria database", "space_group": "P-31c", "cell": {"a": 7.361, "c": 16.819}, "sites": [["Pb", "2c", "1/3", "2/3", 0.25], ["Hg", "2b", 0, 0, 0], ["Np", "2d", "2/3", "1/3", 0.25], ["Cl", "12i", 0.03, 0.385, 0.661]]}}, "values": {"formation_energy_eV_per_atom": -1.6, "energy_above_hull_meV_per_atom": 178, "cohesive_energy_eV_per_atom": 3.45, "band_gap_eV": 0.71, "gap_is_direct": false, "least_direct_gap_eV": 0.75, "density_g_per_cm3": 4.51, "volume_Å3_per_atom": 35.12, "magnetic_order": "ferromagnetic", "kind_of_order_is_decided_in_this_method": false, "net_moment_μB_per_formula_unit": 3.0, "formation_energy_with_spin_orbit_eV_per_atom": -1.551, "band_gap_with_spin_orbit_eV": 0.65, "dimensions_of_bonding": 3, "is_polar": false, "nearest_neighbours_Å": {"Np–Cl": 2.62, "Pb–Cl": 2.89, "Hg–Cl": 3.37}, "neighbours": {"Pb": "6 Cl at 2.89 Å [PbCl₆ octahedron, angles 74 to 98°]", "Hg": "6 Cl at 3.37 Å [HgCl₆ octahedron, angles 87 to 93°]", "Np": "6 Cl at 2.62 Å [NpCl₆ octahedron, angles 83 to 98°]", "Cl": "1 Np at 2.62 Å, 1 Pb at 2.89 Å and 1 Hg at 3.37 Å"}, "lowest_mixture_of_other_formulas": [{"formula": "NpCl3", "space_group": "P6_3/m", "share_of_atoms": 0.444, "formation_energy_eV_per_atom": -2.533, "structure_is_from": "the Materials Project"}, {"formula": "PbCl2", "space_group": "Pnma", "share_of_atoms": 0.333, "formation_energy_eV_per_atom": -1.464, "structure_is_from": "the Materials Project"}, {"formula": "HgCl", "space_group": "I4/mmm", "share_of_atoms": 0.222, "formation_energy_eV_per_atom": -0.738, "structure_is_from": "the Materials Project"}], "energy_above_that_mixture_meV_per_atom": 178}, "notes_on_the_results": {"notes": ["DFT reaches this structure both by itself and after a learned potential has taken the relaxation's first steps. No distortion of lower symmetry was looked for, except any that an order of spins or orbitals brings, so the crystal may be unstable against one.", "The crystal's relaxation moved far from the starting structure.", "Through its 6 Cl, Pb shares edges with 3 Np, and corners with 6 Hg. Through its 6 Cl, Hg shares corners with 6 Pb and 6 Np. Through its 6 Cl, Np shares edges with 3 Pb, and corners with 6 Hg.", "The crystal's strongest bonds, judged by their lengths, formed layers before its relaxation, and now form a three-dimensional network. A bond that joins them, Hg–Cl, has shortened from 3.85 to 3.37 Å.", "The formation energy is relative to fcc Pb, solid Hg, α-Np and Cl₂ molecules.", "The magnetic order is undecided, since the lowest states are too close to rank with confidence. The spins lie 7.4 Å or more apart and hardly couple, so they would be paramagnetic at all but the lowest temperatures.", "The band gap is indirect, from Γ to M. Both edges of the gap belong to the majority spin. The least direct gap within one spin lies at Γ. r²SCAN puts the filled 5f levels of neptunium too high and the empty ones too low, so the real gap may be much wider than r²SCAN's, as it was by 1.5 to 2 eV in our tests of three dioxides.", "Spin–orbit coupling changes the gap by at most a third, and on average narrows the direct gaps by under a third of the least one, so the bands are taken not to be inverted by it."]}, "run_times": {"relaxation_and_ground_state": ["The learned potential PET-OMat, first guess at the structure, which DFT may not use (18 atoms): 8 s on 4 vCPUs (AMD EPYC).", "r²SCAN+rVV10 single point, 3 runs (18 atoms): from 37 s (32 k-points, light settings) to 2.4 min (12 k-points, spin-polarised) on 4 vCPUs (Intel Xeon), summing to 4.9 min.", "r²SCAN+rVV10 single point, 13 runs (spin-polarised): from 23 s (18 atoms, 32 k-points, light settings) to 61 s (36 atoms, 16 k-points, light settings) on 16 vCPUs, summing to 8.7 min.", "r²SCAN+rVV10 relaxation, 8 runs (18 atoms, spin-polarised): from 30 s (18 k-points, 2 steps) to 7.2 min (12 k-points, 24 steps) on 16 vCPUs (AMD EPYC), summing to 19 min.", "r²SCAN+rVV10 single point with band energies, 3 runs (18 atoms, spin-polarised): from 30 s (32 k-points, bands at 11 k-points) to 64 s (75 k-points, bands at 21 k-points) on 16 vCPUs, summing to 2.2 min.", "r²SCAN+rVV10+SOC single point with band energies, 2 runs (18 atoms, 32 k-points): 2.3 min (bands at 11 k-points) and 13 min (with a search for the band edges over many further k-points) on 16 vCPUs.", "Together these used 13 vCPU-hours."]}}